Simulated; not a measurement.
{"formula": "Ba2CaAl2P4", "space_group": "C2/m", "property": "point defect", "of": {"defect": "La on Ca's site"}, "method": {"name": "HSE06 supercell at one k-point, with the atoms held where r²SCAN+rVV10 left them after a search in PBEsol, and corrected for its size", "program": "VASP 6.6.1, with our DFT code for the band gap and the permittivities, and pydefect 0.10.1 for the correction"}, "notes": ["Charges from +1 to −1 were calculated, in a supercell of 54 atoms whose images lie 10.7 Å apart. There, at one mean-value k-point, away from Γ, VASP relaxed ten defect structures with PBEsol, and then, with r²SCAN+rVV10, the best at each charge that the defect held. A relaxation stops, often at its first step in the second functional, once it is predicted to gain under 4 meV more in the first or 8 meV in the second, and that gain is counted. One that runs out of steps may have up to 50 meV left. The size correction (after Kumagai and Oba) uses a static permittivity of 14.5 to 17.1 by axis.", "Only the nearest neighbours are listed, so longer bonds may be left out.", "A shallow level's depth isn't the hybrid's own, since the model takes its mass and permittivity from the study in r²SCAN."], "caution": "Some of these results are doubtful; see the notes after them.", "structure": {"cell": {"a": 15.568, "b": 4.015, "c": 7.581, "beta": 109.69}, "sites": [["Ba", "4i", 0.1233, 0, 0.5421], ["Ca", "2a", 0, 0, 0], ["Al", "4i", 0.329, 0, 0.0229], ["P", "4i", 0.2109, 0, 0.1747], ["P", "4i", 0.4723, 0, 0.2469]], "relaxed_in": "r²SCAN+rVV10", "starting_structure": "a calculated one from the Alexandria database"}, "values": {"host_band_gap_eV": 1.01, "stable_charges": [1, 0], "transition_levels": [{"charges": "+1/0", "above_valence_band_eV": 1.0, "below_conduction_band_eV": 0.02, "kind": "shallow donor"}]}, "ground_state": {"method": "r²SCAN+rVV10", "program": "our DFT code", "energy_above_hull_meV_per_atom": 6, "magnetic_order": "none"}, "notes_on_the_results": {"notes": ["VASP then ran HSE06 on two of the defect's structures and on the perfect cell, with the atoms held. Those are the states that were stable in r²SCAN or might become so, with any other spin that lay lowest in PBEsol but that neither of the two could hold, and the hybrid hasn't tested any other charge. The valence-band top is the perfect cell's highest level, moved by r²SCAN's step from its k-point to the true top, and the gap of 1.0 eV is HSE06's by our DFT code.", "As the Fermi level rises through the gap, the defect's charge goes from +1 to 0. (+1/0) is shallow: no deeper state of its electron was found, and a hydrogen-like model with a calculated band mass of 0.34 free-electron masses binds it by roughly 0.018 eV. No negative state was found to be stable in the gap.", "Counting from the valence-band top, the study from r²SCAN+rVV10's energies, in the same gap, has (+1/0) shallow, about 0.018 eV from the conduction-band bottom by a hydrogen-like model.", "At a charge of +1, it has 6 P at 2.91 to 3.07 Å and 4 Al at 3.43 Å, where Ca had 6 P at 2.87 to 3.10 Å and 4 Al at 3.38 Å.", "Where La has a partly filled d or f shell, its levels are less sure, since its structures and spins come from semilocal functionals, and a hybrid too can misplace such a shell. At a charge of −1 the extra electrons spread widely from each of the search's usual starting structures that settled in PBEsol, whose conduction band lies too low. So four distorted starting structures were relaxed again at a k-point where that band lies 0.05 eV higher. None gave a settled structure with those electrons localised in the gap. A DX centre isn't ruled out.", "The remaining notes are on the crystal's structure and ground state.", "At its size, the gap in r²SCAN+rVV10 is typically 20 to 40% too narrow, by our tests, and can be under half the real one."], "on_the_method": {"known_error": "Twenty donors' levels were 0.13 eV from measured ones on average, but the eight deeper than 0.1 eV were 0.3 off and the worst 1.2."}}, "run_times": {"this_property": ["Our DFT code, r²SCAN single point, 2 runs (9 atoms): 9 s (48 k-points) and 17 s (200 k-points) on 4 vCPUs (AMD EPYC).", "Our DFT code, r²SCAN single point with band energies (9 atoms, 108 k-points, bands at 179 k-points): 9 s on 16 vCPUs (AMD EPYC).", "Our DFT code, r²SCAN single point with band energies, 2 runs (9 atoms, 108 k-points): 12 s (bands at 37 k-points) and 20 s (bands at 32 k-points) on 4 vCPUs (AMD EPYC).", "Our DFT code, HSE06 single point with band energies (9 atoms, 80 k-points, bands at 3 k-points): 2.0 min on 16 vCPUs (AMD EPYC).", "Our DFT code, r²SCAN single point with band energies (9 atoms, 96 k-points, bands at 4 k-points): 12 s on 4 vCPUs (AMD EPYC).", "Our DFT code, r²SCAN DFPT Γ-point phonons, permittivity and Born charges with their ground state (9 atoms, 200 k-points, 945-point k-mesh for the density and further k-points of its own for the field's response): 1.7 min on 16 vCPUs (AMD EPYC).", "pydefect, finite-size charge corrections, 10 runs: 2 to 3 s each on 4 vCPUs (Intel Xeon), summing to 21 s.", "Its runs, timed or not, include those on the perfect crystal, and the semilocal search for the defect's structures."]}}